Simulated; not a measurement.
{"material": "amorphous As₃₁Sb₂₆S₂₅Se₁₈", "nominal_atomic_percent": {"As": 31.0, "S": 25.0, "Sb": 26.0, "Se": 18.0}, "how_its_cells_were_made": "A learned potential (a NEP) cooled 6 melts of about 100 atoms (starting temperature 1200 K) at 0.7 K/ps, under 0.3 GPa, and another, PET-MAD, annealed them. VASP, in r²SCAN+rVV10 without spin, then relaxed each glass's atoms and volume at 0 K. The melts were cooled under a load, which was chosen to bring six trial glasses near their measured densities. So fast a quench leaves more disorder than a real glass has, and the composition may really crystallise or unmix.", "cell": "Number 6 of 6. One cell's values scatter about the glass's.", "atoms_in_the_cell": {"As": 32, "S": 25, "Sb": 26, "Se": 18}, "structure": {"method": "A learned potential's quench, last relaxed in r²SCAN+rVV10 by our DFT code.", "cubic_cell_side_angstrom": 14.146, "positions_angstrom": {"As": [[8.82, 10.95, 5.19], [11.26, 6.59, 6.28], [13.77, 8.71, 8.34], [2.04, 2.03, 0.16], [3.72, 1.04, 12.79], [4.63, 3.62, 1.23], [2.84, 9.93, 8.7], [5.21, 11.0, 1.91], [0.22, 3.2, 11.16], [6.87, 2.88, 12.51], [10.23, 9.62, 3.6], [1.46, 7.05, 6.01], [6.04, 6.16, 13.16], [9.06, 7.71, 0.45], [4.18, 9.38, 4.73], [7.96, 5.64, 11.55], [13.72, 5.33, 8.95], [2.83, 4.34, 13.77], [6.26, 5.5, 1.32], [3.22, 12.98, 13.82], [3.13, 9.85, 1.12], [5.64, 1.63, 0.08], [9.83, 5.41, 3.34], [1.95, 2.2, 9.54], [11.83, 8.81, 5.26], [14.07, 1.84, 8.09], [2.56, 8.51, 3.12], [10.21, 0.66, 12.38], [11.91, 7.03, 8.64], [1.41, 6.93, 8.51], [1.47, 5.55, 1.38], [3.87, 7.52, 6.28]], "S": [[0.48, 10.52, 5.77], [9.89, 5.73, 14.01], [1.27, 6.32, 11.7], [13.7, 3.95, 7.16], [3.88, 0.71, 3.18], [11.46, 12.7, 9.56], [9.13, 10.0, 8.51], [10.61, 2.89, 12.72], [6.08, 11.34, 7.01], [12.8, 2.02, 9.96], [9.05, 6.66, 6.74], [2.51, 11.97, 3.38], [13.65, 9.56, 10.46], [8.7, 11.32, 12.7], [4.71, 7.16, 10.4], [10.91, 8.93, 0.31], [10.5, 12.34, 5.93], [13.16, 7.9, 3.74], [6.86, 9.58, 1.5], [12.67, 1.09, 5.19], [2.99, 3.88, 8.44], [11.19, 2.4, 2.38], [2.41, 11.74, 12.07], [10.01, 3.04, 6.06], [3.89, 8.15, 13.95]], "Sb": [[11.3, 10.96, 7.85], [7.84, 0.84, 11.1], [11.97, 0.15, 3.03], [7.64, 11.94, 8.85], [8.3, 4.7, 5.38], [12.0, 3.43, 4.48], [9.75, 11.99, 0.72], [5.01, 2.52, 7.35], [3.39, 12.33, 9.82], [2.81, 11.15, 6.21], [5.31, 8.88, 8.73], [10.81, 10.12, 12.22], [8.42, 7.69, 3.15], [4.74, 2.78, 4.28], [2.23, 4.52, 5.45], [8.88, 0.73, 4.69], [6.88, 8.72, 13.09], [8.61, 4.12, 1.32], [1.66, 14.14, 4.02], [5.5, 13.28, 5.59], [6.16, 5.3, 9.57], [13.65, 12.12, 10.67], [0.43, 10.15, 3.35], [10.17, 4.14, 10.7], [13.26, 6.8, 12.81], [2.15, 8.6, 12.14]], "Se": [[12.06, 11.98, 13.63], [13.42, 5.04, 0.54], [7.83, 12.56, 3.65], [9.18, 0.36, 0.4], [3.66, 0.32, 7.21], [0.12, 14.12, 1.89], [5.49, 12.25, 13.97], [1.22, 3.86, 3.09], [8.62, 7.84, 10.99], [0.28, 1.42, 12.78], [0.95, 12.9, 8.73], [5.09, 3.34, 10.93], [4.51, 5.73, 4.75], [0.25, 8.86, 13.92], [7.15, 2.18, 3.31], [6.06, 10.74, 10.54], [8.8, 2.46, 9.32], [7.34, 0.63, 6.78]]}}, "density": {"method": "The volume that VASP's r²SCAN+rVV10 gave after the learned potential's quench.", "known_error": "It was about 4% under the measured density in 32 chalcogenide glasses and films.", "g_per_cm3": 4.57}, "thermal_conductivity": {"method": "Calculated by the harmonic theory of Allen and Feldman, in r²SCAN+rVV10 without spin, by our plane-wave PAW DFT code. That relaxed the cell's atoms again at its volume, to 0.003 eV/Å, and found its force constants by perturbation theory, at 300 eV and Γ. They were interpolated to 4×4×4 wavevectors, with the long-ranged forces of the Born charges. A mode's diffusivity sums its couplings to the others by the heat flux, and we gave that sum's delta function a Gaussian's standard deviation of 0.43 meV, which is four spacings of the lower half of the modes. The modes have Bose–Einstein statistics, and the structure is frozen at every temperature. Anharmonicity, the long free paths of sound waves, any electrons' heat and a film's interfaces are left out.", "known_error": "It usually reads low, and it failed its check on changes. For about 35 chalcogenide glasses and films at room temperature, it gave a median of about 0.75 of the measured value, and 0.6 to 1.15 for eight in ten. Most bulk selenides read about 0.7, as did Ge₂Sb₂Te₅, the best-measured film, while one laboratory's films and two Te-rich glasses mostly read high. It followed the changes among bulk Ge–Ga–Se glasses, but among like tellurides it did worse than assuming none. Other temperatures are unchecked, and many such glasses soften or crystallise below 600 K.", "at_300_k_w_per_m_k": 0.154, "along_x_y_and_z_at_300_k_w_per_m_k": [0.143, 0.174, 0.144], "by_temperature_w_per_m_k": {"100 K": 0.138, "150 K": 0.147, "200 K": 0.151, "250 K": 0.153, "300 K": 0.154, "400 K": 0.155, "500 K": 0.155, "600 K": 0.156}}, "dielectric_response": {"method": "Perturbation theory in r²SCAN+rVV10 by our DFT code, on one shifted k-point, with the ions' part from the harmonic modes at Γ. One soft mode can dominate that part in a cell.", "known_error": "These weren't checked against measurements, and defect levels in a quenched cell's gap can inflate them. In 99 chalcogenide cells the electronic constant was a median 6% above that of a method in VASP, and the static one 9%.", "electronic_dielectric_constant": 10.2, "static_dielectric_constant": 17.9, "mean_born_charges_e": {"As": 0.46, "S": -2.14, "Sb": 2.67, "Se": -1.72}}, "run_times": ["r²SCAN+rVV10 relaxation, perturbation theory with a field and Allen–Feldman sums in our DFT code (101 atoms): 792 s on 16 vCPUs (AMD EPYC)."]}